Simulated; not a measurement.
{"formula": "Rh5ZnGa4", "space_group": "P4/mmm", "property": "plasma frequency and Fermi velocity", "method": {"name": "r²SCAN", "program": "The DFT code and BoltzTraP2 26.3.1", "known_error": "In our tests on 28 metals, its plasma frequencies missed the measured ones by 13% in the median and were mostly too high, most of all in the magnets Fe and FeSn, at 1.7 and 2.6 times the measured."}, "notes": ["BoltzTraP2 interpolated the bands from 387 irreducible k-points. The sums over the Fermi surface are at 300 K, without spin–orbit coupling. The plasma frequency is Drude's, unscreened. All electrons are taken to have one mean free path λ, which isn't calculated. Correlations that make electrons heavier are left out."], "structure": {"cell": {"a": 2.997, "c": 14.986}, "sites": [["Rh", "1a", 0, 0, 0], ["Rh", "2g", 0, 0, 0.1992], ["Rh", "2g", 0, 0, 0.3972], ["Zn", "1d", 0.5, 0.5, 0.5], ["Ga", "2h", 0.5, 0.5, 0.101], ["Ga", "2h", 0.5, 0.5, 0.3037]], "relaxed_in": "r²SCAN", "starting_structure": "a calculated one from the Open Quantum Materials Database"}, "values": {"plasma_frequency_eV": 4.68, "rms_fermi_velocity_1e5_m_per_s": 7.61, "resistivity_times_mean_free_path_1e-16_ohm_m2": 20.2, "lowest_plasma_frequency_eV": 4.29, "highest_plasma_frequency_eV": 4.86, "resistivity_times_mean_free_path_along_best_axis_1e-16_ohm_m2": 18.9, "resistivity_times_mean_free_path_along_worst_axis_1e-16_ohm_m2": 23.5}, "ground_state": {"method": "r²SCAN", "program": "dft", "energy_above_hull_meV_per_atom": 15, "magnetic_order": "none"}, "notes_on_the_results": {"notes": ["The plasma frequency is 4.86 eV in the ab plane and 4.29 along c, with a root mean square of 4.68. On their own k-mesh, these sums have 0.19 states per eV and atom at the Fermi level.", "The resistivity times λ is 18.9 × 10⁻¹⁶ Ω m² in the ab plane and 23.5 along c, with a harmonic mean of 20.2."]}, "run_times": {"this_property": ["r²SCAN single point with band energies (10 atoms, 324 k-points, bands at 70 k-points): 16 s on 4 vCPUs (AMD EPYC).", "r²SCAN single point with band energies, 4 runs (10 atoms, 324 k-points): from 12 s (bands at 156 k-points) to 15 s (bands at 320 k-points) on 16 vCPUs (AMD EPYC), summing to 57 s.", "BoltzTraP2, band interpolation and Boltzmann transport, 3 runs (10 atoms): from 11 s (12 bands, 70 irreducible k-points) to 14 s (13 bands, 387 irreducible k-points) on 4 vCPUs (AMD EPYC), summing to 37 s.", "Together these used 19 vCPU-minutes."]}}